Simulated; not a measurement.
{"formula": "Mg3CoBr8", "space_group": "R-3m", "property": "electric field gradients and quadrupole couplings", "method": {"name": "r²SCAN+U+rVV10 (U = 2.3 eV on Co)", "program": "dft", "known_error": "In our tests on 74 crystals, none a known magnet or with a U, 83 quadrupole couplings lay typically 10% from the measured ones, but small ones can be far off, and in four salts with nearly degenerate d orbitals Fe's Mössbauer splittings were mostly 1.6 to 3 times too large."}, "notes": ["The gradients are for atoms at rest. Vzz is the tensor's principal value of largest size. A coupling is the size of eQVzz/h, for the isotope's tabulated quadrupole moment Q (Stone, IAEA, INDC(NDS)-0833, 2021). A site's number counts its element's sites in the structure's order.", "The gradients are those of the magnetic state, whose order, uneven filling of the orbitals or slight distortion can give a site a gradient or an asymmetry that the structure's symmetry forbids. Where it makes a site's atoms differ, the largest is given. An NQR line leaves out the hyperfine field of that order, which would split it.", "The remaining notes are on the crystal's structure and ground state.", "In our tests on five chlorides and bromides, the gap in r²SCAN with a U was up to 1.5 eV too narrow.", "r²SCAN+U+rVV10 can choose the wrong magnetic order, or give one to a crystal that really has none."], "caution": "The crystal's structure or ground state is in some doubt; see the notes after the results.", "values": {"sites": {"Mg": {"Vzz_1e21_V_per_m2": 0.143, "asymmetry": 0.37, "isotope": "25Mg", "quadrupole_coupling_size_MHz": 0.689, "highest_NQR_line_MHz": 0.201}, "Co": {"Vzz_1e21_V_per_m2": 8.11, "asymmetry": 0.0, "isotope": "59Co", "quadrupole_coupling_size_MHz": 82.3, "highest_NQR_line_MHz": 17.6}, "Br1": {"Vzz_1e21_V_per_m2": -2.62, "asymmetry": 0.0, "Vzz_axis": "along c", "isotope": "79Br", "quadrupole_coupling_size_MHz": 19.5, "highest_NQR_line_MHz": 9.77}, "Br2": {"Vzz_1e21_V_per_m2": 6.54, "asymmetry": 0.43, "Vzz_axis": "at 15° to its shortest bond (to Co)", "isotope": "79Br", "quadrupole_coupling_size_MHz": 48.8, "highest_NQR_line_MHz": 25.2}}}, "structure": {"cell": {"a": 7.612, "c": 18.736}, "sites": [["Mg", "9d", 0.5, 0, 0.5], ["Co", "3b", 0, 0, 0.5], ["Br", "6c", 0, 0, 0.2468], ["Br", "18h", 0.1641, 0.8359, 0.5789]], "relaxed_in": "r²SCAN+U+rVV10 (U = 2.3 eV on Co)", "starting_structure": "a calculated one from the Alexandria database"}, "ground_state": {"method": "r²SCAN+U+rVV10", "program": "dft", "energy_above_hull_meV_per_atom": 3, "magnetic_order": "antiferromagnetic"}, "notes_on_the_results": {"notes": ["By Löwdin's projections, Br1's p orbital along the axis of Vzz holds 1.91 electrons, and the two across it 1.89 each on average; Br2's p orbital along the axis of Vzz holds 1.84 electrons, and the two across it 1.90 each on average. These counts move charge from anions to cations, so they compare only between sites with like neighbours, and to about 0.03 electron. In our tests an imbalance of under 0.2 electron followed the gradient poorly.", "The remaining notes are on the crystal's structure and ground state.", "The crystal's relaxation began in space group C2/m with 12 atoms in the primitive cell, and ended within 0.03 Å of the higher symmetry of space group R-3m.", "The electrons with a U may settle in several states, and this is the lowest that a search found in this cell."]}, "run_times": {"this_property": ["r²SCAN+U+rVV10 single point with electric field gradients (24 atoms, 64 k-points, spin-polarised): 54 s on 16 vCPUs (Intel Xeon).", "r²SCAN+U+rVV10 single point (24 atoms, 64 k-points, spin-polarised): 36 s on 16 vCPUs (Intel Xeon).", "Together these used 24 vCPU-minutes."]}}